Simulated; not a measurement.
{"formula": "SrCu2GeS4", "space_group": "C2", "property": "effective masses", "method": {"name": "r²SCAN without spin–orbit coupling or phonons, as the bare bands' conductivity masses, averaged over each edge's carriers at 300 K", "program": "The DFT code and BoltzTraP2 26.3.1"}, "notes": ["A carrier's mass is the harmonic mean over directions.", "The distance to the next band is the least at one k-point, among the states within 0.1 eV of the edge.", "Coordinates of k are in the reciprocal axes of the conventional cell.", "The remaining notes are on the crystal's structure and ground state.", "r²SCAN puts Cu's and Ag's filled d levels too high, so such a compound's gap is typically 0.6 to 1.1 eV too narrow, and can close."], "caution": "Some of these results are doubtful; see the notes after them.", "structure": {"cell": {"a": 10.274, "b": 6.196, "c": 7.14, "beta": 131.76}, "sites": [["Sr", "2a", 0, 0, 0], ["Cu", "4c", 0.1915, 0.9521, 0.6235], ["Ge", "2b", 0, 0.5046, 0.5], ["S", "4c", 0.1649, 0.7196, 0.8349], ["S", "4c", 0.1693, 0.2846, 0.4922]], "relaxed_in": "r²SCAN", "starting_structure": "a calculated one from the Alexandria database"}, "values": {"electron_mass_mₑ": 0.51, "electron_masses_by_direction_mₑ": {"at 15° from the normal to the ab plane": 0.44, "along b": 0.48, "at 15° from a": 0.66}, "electron_density_of_states_mass_mₑ": 0.5, "effective_density_of_conduction_states_at_300_K_per_cm3": 9e+18, "conduction_bottom_at": "zone-boundary point k = (1, 0, 0)", "distance_to_the_next_conduction_band_eV": 1.74, "hole_mass_mₑ": 1.0, "hole_masses_by_direction_mₑ": {"at 4° from [10−1]": 0.6, "along b": 1.2, "at 22° from [101]": 1.9}, "hole_density_of_states_mass_mₑ": 1.1, "effective_density_of_valence_states_at_300_K_per_cm3": 2.8e+19, "valence_top_at": "zone-boundary point k = (1, 0, 0)", "distance_to_the_next_valence_band_eV": 0.69}, "ground_state": {"method": "r²SCAN", "program": "dft", "energy_above_hull_meV_per_atom": 38, "magnetic_order": "none"}, "notes_on_the_results": {"notes": ["The gap of these bands, 1.19 eV, is well under HSE06's with spin–orbit coupling, 2.07, so their edges may be other states than the real ones, or have other shapes.", "The remaining notes are on the crystal's structure and ground state.", "The crystal lies 38 meV per atom above another structure of this formula, one from the Materials Project in space group P3_221."], "on_the_method": {"known_error": "These bands' gap is far from HSE06's, which our tests don't cover, and a light band's mass can then be off by a factor of two or more."}}, "run_times": {"this_property": ["r²SCAN single point with band energies (8 atoms, 60 k-points, bands at 95 k-points): 22 s on 4 vCPUs (AMD EPYC).", "r²SCAN single point with band energies, 4 runs (8 atoms, 60 k-points): from 10 s (bands at 216 k-points) to 25 s (bands at 320 k-points) on 16 vCPUs (AMD EPYC), summing to 61 s.", "BoltzTraP2, band interpolation and Boltzmann transport (8 atoms, 2 bands, 490 irreducible k-points): 9 s on 4 vCPUs (AMD EPYC).", "Together these used 18 vCPU-minutes."]}}